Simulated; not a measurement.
{"formula": "Ba3Nb2O7", "space_group": "I4/mmm", "property": "electron–phonon coupling and superconductivity", "method": {"name": "Harmonic phonons and their coupling to the electrons by linear response in r²SCAN, without spin–orbit coupling, and then the isotropic Eliashberg equations, with an assumed μ* of 0.13, the conventional value (arXiv:cond-mat/9604124), which we take at the phonons' root mean square energy", "program": "dft", "known_error": "In our tests on 39 superconductors it gave 0.3 to 5.5 times the measured transition temperature, and typically 1.3 times, on 20 its λ was typically 1.5 times the value inferred from experiment, and a few metals that hardly superconduct, or don't, got transitions of up to 12 K."}, "notes": ["The mesh of phonons stands for a supercell 12 Å wide. The electrons' smearing of 0.4 eV, with which the phonons were calculated, can hide a weak charge-density wave. For the sums over the Fermi surface, the phonons and their coupling were interpolated onto a much denser mesh.", "A transition temperature of zero means that none was found down to 0.1 K."], "caution": "Some of these results are doubtful; see the notes after them.", "structure": {"cell": {"a": 4.093, "c": 21.657}, "sites": [["Ba", "2a", 0, 0, 0], ["Ba", "4e", 0, 0, 0.1857], ["Nb", "4e", 0, 0, 0.405], ["O", "2b", 0, 0, 0.5], ["O", "4e", 0, 0, 0.3095], ["O", "8g", 0, 0.5, 0.095]], "relaxed_in": "r²SCAN", "starting_structure": "a calculated one, made by putting other elements into a structure from the Materials Project or the Crystallography Open Database and relaxing it with the learned potential PET-OMat"}, "values": {"electron_phonon_coupling_lambda": 0.2, "lambda_by_the_element_that_moves": {"Ba": 0.04, "Nb": 0.03, "O": 0.13}, "three_lowest_branches_share_of_lambda_percent": 7, "most_strongly_coupled_share_of_the_zone_that_gives_half_of_lambda_percent": 34, "superconducting_temperature_K": 0.0, "superconducting_temperature_at_other_mu_star_K": {"0.10": 0, "0.16": 0}, "superconducting_temperature_anisotropic_K": 0.0, "sommerfeld_coefficient_with_phonon_enhancement_mJ_per_K2_per_mol_of_formula_units": 7.6, "states_of_both_spins_at_fermi_level_per_eV_per_atom": 0.22, "plasma_energy_eV": 3.3, "root_mean_square_fermi_speed_1e6_m_per_s": 0.53, "coupling_weighted_logarithmic_mean_phonon_energy_meV": 32, "coupling_weighted_root_mean_square_phonon_energy_meV": 43, "lambda_times_mean_square_phonon_energy_meV2": 380, "phonon_energy_below_which_half_of_lambda_lies_meV": 41, "highest_phonon_energy_meV": 83}, "ground_state": {"method": "r²SCAN", "program": "dft", "energy_above_hull_meV_per_atom": 0, "magnetic_order": "none"}, "notes_on_the_results": {"notes": ["With an eighth of the points on the mesh for the Fermi surface, λ comes out within 1%. The full mesh's density of states is within 3% of the converged one. The phonons' own mesh wasn't refined. The phonons were calculated directly at none of the wavevectors that would double the primitive cell, so an instability there could be missed."]}, "run_times": {"this_property": ["r²SCAN single point, 2 runs (12 atoms): 6 s (64 k-points) and 16 s (576 k-points) on 4 vCPUs (Intel Xeon).", "r²SCAN relaxation (12 atoms, 243 k-points, 7 steps): 18 s on 4 vCPUs (Intel Xeon 6975P-C).", "r²SCAN DFPT electron–phonon coupling with its ground state, Boltzmann resistivity and Eliashberg equations (12 atoms, 243 k-points, 9-point q-mesh, 4,608-point fine k- and q-mesh): 47 min on 60 vCPUs (Intel Xeon).", "Together these used 47 vCPU-hours."]}}